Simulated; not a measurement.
{"formula": "Sr3CaH4Br4", "space_group": "P4mm", "property": "spin–orbit splittings at the band edges", "method": {"name": "r²SCAN with spin–orbit coupling", "program": "dft", "known_error": "In our tests on 11 semiconductors with no atom heavier than tellurium, r²SCAN's split-off energies were typically 5% under the measured ones (in Carrier and Wei, arXiv:cond-mat/0403409), while its gaps are usually too narrow, and its spin splittings have had only one test against measurement (Sakano et al., arXiv:1205.3005)."}, "notes": ["The bands, and so the gap, were made self-consistent with spin–orbit coupling, with no atom moved.", "The remaining notes are on the crystal's structure and ground state.", "The gap in r²SCAN+rVV10 is typically 20 to 30% too narrow, by our tests."], "caution": "The crystal's structure or ground state is in some doubt; see the notes after the results.", "values": {"r²SCAN_gap_without_the_coupling_eV": 4.2, "r²SCAN_gap_with_the_coupling_eV": 4.17, "valence_top_at": "Γ", "conduction_bottom_at": "Γ", "valence_spin_splitting_meV": 0, "valence_spin_splitting_coefficient_α_eV_Å": "under 0.05", "conduction_spin_splitting_meV": 0, "conduction_spin_splitting_coefficient_α_eV_Å": "under 0.05"}, "structure": {"cell": {"a": 4.137, "c": 14.478}, "sites": [["Sr", "1a", 0, 0, 0], ["Sr", "1a", 0, 0, 0.4887], ["Sr", "1b", 0.5, 0.5, 0.6799], ["Ca", "1b", 0.5, 0.5, 0.179], ["H", "2c", 0.5, 0, 0.0942], ["H", "2c", 0.5, 0, 0.5845], ["Br", "1a", 0, 0, 0.2567], ["Br", "1a", 0, 0, 0.7628], ["Br", "1b", 0.5, 0.5, 0.4066], ["Br", "1b", 0.5, 0.5, 0.9172]], "relaxed_in": "r²SCAN+rVV10", "starting_structure": "a calculated one, made by putting other elements into a structure from the Materials Project or the Crystallography Open Database and relaxing it with the learned potential PET-OMat"}, "ground_state": {"method": "r²SCAN+rVV10", "program": "dft", "energy_above_hull_meV_per_atom": 11, "magnetic_order": "none"}, "notes_on_the_results": {"notes": ["Without the coupling, neither edge is a threefold level that lies clear of the other bands, so no split-off energy is given.", "Spins at the valence edge: the band's two branches lie within 1 meV of each other. Near Γ they have no splitting that is linear in k, or one with a coefficient under 0.05 eV Å. The fit gives about 0.008, which is too small to be resolved here.", "Spins at the conduction edge: the band's two branches lie within 1 meV of each other. Near Γ they have no splitting that is linear in k, or one with a coefficient under 0.05 eV Å.", "The remaining notes are on the crystal's structure and ground state.", "The crystal's strongest bonds, judged by their lengths, formed layers before its relaxation, and now form a three-dimensional network."]}, "run_times": {"this_property": ["r²SCAN single point, 2 runs (12 atoms): 8 s (36 k-points) and 16 s (243 k-points) on 4 vCPUs (Intel Xeon).", "r²SCAN single point with band energies, 2 runs (12 atoms, 36 k-points): 10 s (bands at 8 k-points) and 16 s (bands at 42 k-points) on 4 vCPUs (Intel Xeon).", "r²SCAN+SOC single point with band energies (12 atoms, 36 k-points, with a search for the band edges over many further k-points): 73 s on 16 vCPUs (Intel Xeon).", "Together these used 23 vCPU-minutes."]}}